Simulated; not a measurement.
{"title": "A matched pair for the selective deposition of HfO₂: HfCp(OMe)₃, with no inhibitor, on oxidised Cu and on SiO₂", "precursor": "HfCp(OMe)₃ [(cyclopentadienyl)trimethoxohafnium]", "series": ["Selective deposition: HfCp(OMe)₃ [(cyclopentadienyl)trimethoxohafnium], with no inhibitor, on two surfaces. The first is each member in turn, and the second is amorphous SiO₂ with 4.1 OH per nm²", "Selective deposition: each precursor, with no inhibitor, on two surfaces. The first is Cu₂O(100) with 5.6 bridging OH per nm² (a model of copper's native oxide), and the second is amorphous SiO₂ with 4.1 OH per nm²"], "method": "Plane-wave PAW DFT, on periodic slabs. Learned potentials quenched any glass and proposed the poses and paths, and r²SCAN+rVV10 refined the lowest, so it gives the structures, bond lengths and charges. The other functionals' energies are single points on those structures, with hybrids only where the slab has a gap. A lower pose or path may exist, and only a few sorts of first reaction were searched.", "known_errors": "Such calculations failed our test of whether they predict a measured selectivity. A kinetic rule, which we fixed beforehand, turned their energies into a call of growth on one surface, on the other, or with no selectivity. It was right for 22 of 50 published cases (44%), where always saying “no selectivity” is right for 25. Of the 25 selective cases it got 6 and had 3 backwards, and it called 9 of the other 25 selective. Where all the functionals agreed it was right for 19 of 38. On 24 further cases it got 11, as does that same guess. This tests the slabs, the energies and that rule together, and says nothing of any one energy's accuracy. The simpler comparisons of rates that are given here weren't tested themselves, and neither they nor the methods' agreement should be read as a forecast of whether or where a film grows. Each surface is one small, ideal patch, which is taken to stay as it is. A rate is that of the most reactive site that was found, however scarce, so a face with few such sites can seem as reactive as one with many. Steps, grain boundaries, dirt, later reactions, the precursor's decomposition in the gas and the growth of nuclei are left out, so a ratio of first steps' rates isn't a film's selectivity. This method's transition states missed our check against measurements: r²SCAN+rVV10 put 18 of 19, mostly of small molecules on silicon and metals, lower against the gas than experiments do, and was off by 0.38 eV on average (76% of their mean size, or 3.7 decades in a rate at 250 °C), and rev-vdW-DF2 by 0.30 eV (59%). A second check judged r²SCAN+rVV10's mean errors by pass marks that we fixed beforehand. Its measurements are mostly of small molecules, and its desorptions mostly of weakly bound ones, near 200 K. The 55 free-energy barriers to desorption from metals were 22% off, mostly too high, which passes, but is no better than guessing one value for all (rev-vdW-DF2 was 30% off, mostly too low, and misses). Without Au and Ag r²SCAN+rVV10's error is 32%, which would miss. The 31 on bare oxides and graphite were 18% off, which passes (rev-vdW-DF2 was 29% off, and misses). The 20 prefactors of desorption were 1.5 decades off, mostly too high, which only just passes, but is no better than guessing one value for all. The 16 free-energy barriers to a first reaction on metals were 26% off, mostly too low, which misses (rev-vdW-DF2 was 26% off, mostly too low, and misses). The 14 free-energy barriers to a layer's decomposition on metals were 51% off, mostly too high, which misses, and is no better than guessing one value for all (rev-vdW-DF2 was 50% off, and misses). The worst was four times too high, in a perfect layer that left its fragments no free site, and 3 more layers gave no value. The 10 chances that a precursor reacts at a collision were 4.2 decades off, too high in 8, which misses, and is no better than guessing one value for all (rev-vdW-DF2 was 4.0 decades off, too high in 8, and misses). About half of those references are our estimates from the dose that saturates a face, whereas the calculation is for its best site. The 12 chances that H₂ or CH₄ reacts at a collision with a metal were 1.6 decades off, too high in 12, which passes (rev-vdW-DF2 was 1.0 decades off, too high in 10, and passes). The 43 full layers' densities were 27% off, which misses. On metals the outcome was right for 42 of 43 molecules that react on heating, and 18 of 27 that leave whole, which misses. Another 5 of its slowest cases hadn't ended. No rate was checked for a precursor of Mo, Ru or Hf, on a native oxide, or for any precursor on a layer. The SiO₂ slab isn't in its lowest form. The values here count from the slab as it was prepared, unless they say otherwise.", "definitions": "Energies are electronic ones, in eV, with no zero-point term. A binding energy, a top and a reaction energy count from the surface and the molecule apart, and are negative where they lie lower. A reaction's top is its highest saddle, or what stands in for one, and its products may lie higher still. Its barrier is that top above the whole molecule's bound state, as it's given. No barrier was searched between that state and the gas or a path's start, so the desorption barrier is taken as the binding's size. A reaction's values are those of the site where its path was followed, and its product may lie lower at another. A table of the fastest reaction's rates takes each method's own fastest at each temperature. A star marks what is bound to the surface, and ·H a molecule or ligand that has taken up a hydrogen.", "rates": {"about": "Rates are by transition-state theory, from each named method's energies on r²SCAN+rVV10's structures, with a value for each temperature. The spread is the range of the methods' logarithms. rev-vdW-DF2 and optB88-vdW are close kin, so their agreement shows little. Gases are ideal, with their translation, rigid rotation, symmetry number and spin. Calculated vibrations are r²SCAN+rVV10's harmonic ones, of the whole molecule and of the surface's light atoms that it engages. A small imaginary one counts as real, and any under 50 cm⁻¹ is raised to that. Estimated vibrations come from a rule of ours, which turns a gas's rigid motions into soft vibrations and is fitted to calculated ones, so their prefactors are only typical ones. On 919 calculated states, most of them outside that fit, it misses the free energy's thermal part by 12% on average (about 13-fold in a rate at 280 °C), and by far more with bulky ligands, so it's shifted to match a like calculated state where there is one. Every site is taken to cover 0.2 nm², to match the calculated one, to ignore its neighbours and to trap each molecule that strikes it while it's empty. Desorption follows from that by detailed balance. “At once” marks a constant over kT/h, about 10¹³ s⁻¹, where this theory fails and no spread is given. A reaction's rate is how fast an unreacted site is converted for good, if that were its only reaction. A product can fall back until its by-product leaves, or until a further step uses it up, which is assumed to take a second. Only the time that a site spends unreacted is counted, so a rate can exceed that step's. The rate includes the wait for a molecule, so it can't exceed the collisions, and methods that all reach that limit may still differ on the barrier. Tunnelling, other conformers and a weakly bound molecule's free gliding are left out, so the spread isn't the whole error. These are single steps on an ideal face, and not rates of growth.", "celsius": [150, 250, 350], "pressures_Pa": {"precursor": 10}}, "surfaces": {"oxidised Cu": {"is": "Cu₂O(100) with 5.6 bridging OH per nm² (a model of copper's native oxide)", "note": "A real native oxide is disordered, can have Cu(II) at its top, and has the metal beneath it. This slab has none of those, and no Cu that lacks a bond.", "slab's_band_edges_from_the_vacuum_eV": {"r²SCAN+rVV10": {"highest_filled": -4.16, "lowest_empty": -3.0}, "HSE06-D3(BJ)": {"highest_filled": -4.9, "lowest_empty": -2.51}}}, "SiO₂": {"is": "amorphous SiO₂ with 4.1 OH per nm²", "note": "This is one patch of 1.5 nm² of one glass, whose sites differ from each other and from other patches'. It has strained small rings, and hollows about 5 Å deep.", "slab's_band_edges_from_the_vacuum_eV": {"r²SCAN+rVV10": {"highest_filled": -8.15, "lowest_empty": -1.93}, "HSE06-D3(BJ)": {"highest_filled": -9.09, "lowest_empty": -1.75}}}}, "precursor_on_the_clean_surfaces": {"oxidised Cu": {"cell": "1.43 nm², 120 atoms before the gas, 1×1 k-points and 540 eV", "whole_molecule": {"held_by": "1 bond between its Hf and the face's O and 2 hydrogen bonds between its O and the face's H", "shortest_distances_Å": {"its Hf to the face's O": 2.27, "its O to the face's H": 1.88}, "its_most_stretched_bond": "Hf–O, by 7%", "bader_charge_of_the_bound_molecule_e": -0.05, "binding_energy_eV": {"r²SCAN+rVV10": -1.38, "rev-vdW-DF2": -0.92, "optB88-vdW": -1.23, "HSE06-D3(BJ)": -1.32, "spread": "0.46 eV (33%)"}, "vibrations": "calculated", "desorption": {"log10_prefactor_per_second_at_250_C": 21.6, "log10_rate_constant_per_second": {"r²SCAN+rVV10": [6.3, 9.3, 11.2], "rev-vdW-DF2": [11.7, "at once", "at once"], "optB88-vdW": [8.1, 10.7, 12.4], "HSE06-D3(BJ)": [7.0, 9.8, 11.7], "spread": [5.4, null, null]}}}, "fastest_reaction_by_r²SCAN+rVV10_at_250_C": {"equation": "O–H* + HfCp(OMe)₃ → O–Hf(C₅H₅)(OMe)₂* + MeOH", "sort": "exchange of its OMe with the face's O–H", "lengths_at_its_top_Å": {"O–H, parting": 1.21, "H–O, forming": 1.21, "Hf–O, forming": 2.19}, "barrier_eV": {"r²SCAN+rVV10": 0.25, "rev-vdW-DF2": 0.16, "optB88-vdW": 0.21, "HSE06-D3(BJ)": 0.2, "spread": "0.09 eV (36%)"}, "top_eV": {"r²SCAN+rVV10": -1.13, "rev-vdW-DF2": -0.76, "optB88-vdW": -1.02, "HSE06-D3(BJ)": -1.11, "spread": "0.37 eV (33%)"}, "reaction_energy_with_the_by_product_in_the_gas_eV": {"r²SCAN+rVV10": -0.99, "rev-vdW-DF2": -0.77, "optB88-vdW": -0.98, "HSE06-D3(BJ)": -1.18, "spread": "0.41 eV (41%)"}, "desorption_barrier_of_the_by_product_eV": {"r²SCAN+rVV10": 0.65, "rev-vdW-DF2": 0.49, "optB88-vdW": 0.58, "HSE06-D3(BJ)": 0.44, "spread": "0.21 eV (32%)"}, "vibrations": "calculated", "log10_prefactor_per_second_at_250_C": 13.4}, "log10_rate_of_the_fastest_reaction_per_site_per_second": {"r²SCAN+rVV10": [4.1, 4.1, 4.0], "rev-vdW-DF2": [4.1, 3.2, 2.0], "optB88-vdW": [4.1, 4.1, 3.8], "HSE06-D3(BJ)": [4.1, 4.1, 4.0], "spread": [0.0, 0.9, 2.0]}, "other_reactions": [{"equation": "HfCp(OMe)₃ → Hf(C₅H₅)(OMe)₂* + OMe*, with one of the face's OH pulled off it and onto the Hf, so that the unit has no bond to the face", "doubts": ["Some of these results are doubtful; see the notes after them."], "r²SCAN+rVV10": {"top_eV": -0.8, "reaction_energy_eV": -1.28}, "notes_on_the_results": {"doubts": ["At 250 °C its product mostly falls back.", "Its product is a neutral HfC₇H₁₂O₃ with no bond to the face, which could desorb. That wasn't calculated, so its rate isn't that of anything's staying, and leaves out any escape before that product falls back."]}}, {"equation": "O–H* + HfCp(OMe)₃ → O–Hf(OMe)₃* + CpH", "r²SCAN+rVV10": {"top_eV": -0.45, "reaction_energy_with_the_by_product_in_the_gas_eV": -0.74}}]}, "SiO₂": {"cell": "1.45 nm², 101 atoms before the gas, 1×1 k-points and 540 eV", "whole_molecule": {"held_by": "2 hydrogen bonds between its O and the face's H", "shortest_distances_Å": {"its O to the face's H": 1.59}, "its_most_stretched_bond": "Hf–O, by 3%", "bader_charge_of_the_bound_molecule_e": 0.09, "binding_energy_eV": {"r²SCAN+rVV10": -1.45, "rev-vdW-DF2": -1.36, "optB88-vdW": -1.67, "HSE06-D3(BJ)": -1.58, "ωB97M-V": -1.44, "spread": "0.31 eV (21%)"}, "vibrations": "calculated", "desorption": {"log10_prefactor_per_second_at_250_C": 22.1, "log10_rate_constant_per_second": {"r²SCAN+rVV10": [6.0, 9.1, 11.1], "rev-vdW-DF2": [7.1, 10.0, 11.9], "optB88-vdW": [3.4, 7.0, 9.4], "HSE06-D3(BJ)": [4.4, 7.8, 10.1], "ωB97M-V": [6.1, 9.2, 11.2], "spread": [3.7, 3.0, 2.5]}}}, "fastest_reaction_by_r²SCAN+rVV10_at_250_C": {"equation": "O–H* + HfCp(OMe)₃ → O–Hf(C₅H₅)(OMe)₂* + MeOH", "sort": "exchange of its OMe with the face's O–H", "lengths_at_its_top_Å": {"O–H, parting": 1.1, "H–O, forming": 1.33, "Hf–O, forming": 2.29}, "barrier_eV": {"r²SCAN+rVV10": 0.31, "rev-vdW-DF2": 0.36, "optB88-vdW": 0.4, "HSE06-D3(BJ)": 0.41, "ωB97M-V": 0.37, "spread": "0.10 eV (32%)"}, "top_eV": {"r²SCAN+rVV10": -1.14, "rev-vdW-DF2": -1.0, "optB88-vdW": -1.27, "HSE06-D3(BJ)": -1.17, "ωB97M-V": -1.08, "spread": "0.27 eV (24%)"}, "reaction_energy_with_the_by_product_in_the_gas_eV": {"r²SCAN+rVV10": -1.13, "rev-vdW-DF2": -1.07, "optB88-vdW": -1.27, "HSE06-D3(BJ)": -1.31, "ωB97M-V": -1.18, "spread": "0.24 eV (21%)"}, "desorption_barrier_of_the_by_product_eV": {"r²SCAN+rVV10": 0.64, "rev-vdW-DF2": 0.51, "optB88-vdW": 0.62, "HSE06-D3(BJ)": 0.51, "ωB97M-V": 0.64, "spread": "0.13 eV (20%)"}, "vibrations": "calculated", "log10_prefactor_per_second_at_250_C": 12.6}, "log10_rate_of_the_fastest_reaction_per_site_per_second": {"r²SCAN+rVV10": [4.1, 4.1, 3.5], "rev-vdW-DF2": [4.1, 3.8, 2.5], "optB88-vdW": [4.1, 4.1, 4.0], "HSE06-D3(BJ)": [4.1, 4.1, 3.7], "ωB97M-V": [4.1, 4.0, 3.1], "spread": [0.0, 0.3, 1.5]}, "other_reactions": [{"equation": "O–H* + HfCp(OMe)₃ → O–Hf(OMe)₃* + CpH", "r²SCAN+rVV10": {"top_eV": -0.41, "reaction_energy_with_the_by_product_in_the_gas_eV": -0.88}}]}}, "comparison": {"about": "These are calculated steps on ideal slabs, and no forecast of whether or where a film grows, even where the methods agree. A rule that we built on such steps called 22 of 50 published cases of selective deposition rightly (44%), where always saying “no selectivity” gets 25. What follows comes from the same states as the rates above. The precursor's uptake is how often an empty site gains it for at least a second. Where the bound molecule stays that long, every collision is assumed to count, less any that a calculated saddle before that state turns back. Otherwise it's the collisions times the chance of its likeliest reaction that leaves its central atom there. It has a range where a product can fall back or carry that atom off, or where the whole molecule, if it ignored its neighbours, would fill most sites but leaves within a second, as the further step that uses that state up takes a second or no time. Where r²SCAN+rVV10 has a by-product leave within that second, its calculated exit is the further step, and gives no range.", "log10_of_the_precursor's_uptake_on_oxidised Cu_over_that_on_SiO₂": {"r²SCAN+rVV10": [0.0, 0.0, 0.5], "rev-vdW-DF2": [-0.1, -0.6, -0.5], "optB88-vdW": [0.0, 0.0, -0.2], "HSE06-D3(BJ)": [0.0, 0.0, 0.3], "spread": [0.1, 0.6, 1.0]}, "at_250_C": "By r²SCAN+rVV10, on oxidised Cu the precursor is taken up by reacting (O–H* + HfCp(OMe)₃ → O–Hf(C₅H₅)(OMe)₂* + MeOH), at about 10^4 s⁻¹. On SiO₂ the precursor is taken up by reacting (O–H* + HfCp(OMe)₃ → O–Hf(C₅H₅)(OMe)₂* + MeOH), at about 10^4 s⁻¹. Its calculated uptake is within tenfold on the two by all 4 methods. It's over 1 s⁻¹ on both by all 4 methods."}, "run_times": {"about": "Measured hours of all the calculations that this pair draws on, most of which other records share. A card is a GPU.", "programs": ["dft", "dft", "PET-MAD-S 1.6.0", "simple-dftd3 1.7"], "r²SCAN+rVV10": {"core_hours": 396.75, "card_hours": 0.21}, "rev-vdW-DF2": {"core_hours": 18.58}, "optB88-vdW": {"core_hours": 20.24}, "HSE06-D3(BJ)": {"core_hours": 96.41, "card_hours": 0.07}, "ωB97M-V": {"core_hours": 0.8, "card_hours": 0.14}, "searches, and other runs": {"core_hours": 206.8, "card_hours": 0.2}}}